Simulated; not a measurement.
{"formula": "CaCuF4", "space_group": "I4_1/a", "property": "refractive index and optical absorption", "method": {"name": "r²SCAN by independent particles, moved to HSE06's gap, without excitons, local fields, phonons or spin–orbit coupling", "program": "dft", "known_error": "We have no test on magnets, and in our tests on 54 other crystals with direct gaps over 1.2 eV, it missed the refractive index measured below the gap by 3% on average."}, "notes": ["The onsets share the error of HSE06's gap. In our tests on 44 magnetic insulators of 3d metals, HSE06 missed the measured gap, mostly an edge of absorption, by 0.7 eV on average, and was usually too wide.", "Coordinates of k are in the reciprocal axes of the conventional cell.", "The remaining notes are on the crystal's structure and ground state.", "r²SCAN can choose the wrong magnetic order, or give one to a crystal that really has none."], "caution": "Some of these results are doubtful; see the notes after them.", "structure": {"origin_choice": 2, "cell": {"a": 5.42, "c": 10.398}, "sites": [["Ca", "4a", 0, 0.25, 0.125], ["Cu", "4b", 0, 0.25, 0.625], ["F", "16f", 0.1504, 0.0428, 0.3148]], "relaxed_in": "r²SCAN", "starting_structure": "a calculated one from the Alexandria database"}, "values": {"refractive_index_at_long_wavelengths": 1.48, "electronic_permittivity": 2.19, "refractive_index_at_589_nm": 1.49, "refractive_index_at_589_nm_by_polarisation": {"across c": 1.5, "along c": 1.46}, "birefringence_at_long_wavelengths": 0.044, "birefringence_at_589_nm": 0.047, "abbe_number": 76, "onset_of_direct_absorption_at_1_per_μm_eV": 5.29, "onset_above_band_gap_eV": 0.0, "onset_of_direct_absorption_at_10_per_μm_eV": 5.31, "direct_absorption_at_589_nm_per_μm": 0, "efficiency_of_an_ideal_solar_cell_0.5_μm_thick_by_direct_absorption_percent": 0.0}, "ground_state": {"method": "r²SCAN", "program": "dft", "energy_above_hull_meV_per_atom": 77, "magnetic_order": "antiferromagnetic"}, "notes_on_the_results": {"notes": ["Every transition is moved up by 3.25 eV, which makes the least direct gap 5.29 eV, as in HSE06. That is also its band gap.", "The transition across r²SCAN's least direct gap, at the zone-boundary point k = (0, 0, 1), is weak: its Kane energy 2|p|²/m is 0.02 eV, as a mean over polarisations. That is summed over the 3 transitions within about 0.03 eV of the lowest. No transition at that point up to 3.0 eV higher has a mean Kane energy of 1 eV. But absorption is strong just above that gap, so the transition across the least direct gap doesn't describe the edge.", "Up to 12 eV, the mean ε₂, smoothed by 0.1 eV, has 6 peaks, of which the lowest in energy and the most prominent are 0.49 at 5.9 eV, 0.43 at 7.4 eV, 0.45 at 8.2 eV and 1.8 at 9.0 eV.", "The shift exceeds the gap that it corrects, so the strength of the absorption near the edge is uncertain. Where that absorption is strong, the index is uncertain too, even at long wavelengths. In a magnet one shift for all transitions is crude, and those within an ion's own shell, which colour many such crystals, are missing.", "The remaining notes are on the crystal's structure and ground state.", "The crystal lies 77 meV per atom above another structure of this formula, a measured one (COD 1534090) in space group I4/mcm.", "Without a U, the gap in r²SCAN of a compound with moments on an open d shell can be several times too narrow."]}, "run_times": {"this_property": ["HSE06 single point (12 atoms, 4×4×4 k-mesh, spin-polarised): 28 s on 16 vCPUs (AMD EPYC).", "r²SCAN single point with independent-particle optics (12 atoms, 245 k-points, 102 bands, k·p interpolation between the k-points, spin-polarised): 80 s on 4 vCPUs (AMD EPYC).", "r²SCAN single point with independent-particle optics (12 atoms, 245 k-points, 1 k-point for the optics, 28 empty bands, spin-polarised): 68 s on 4 vCPUs (AMD EPYC).", "Together these used 17 vCPU-minutes."]}}